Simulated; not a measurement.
{"series": "TiI4* → TiI3* + I* on C54-TiSi₂(111)", "what_changes": "the layer that covers the face", "about": "These values are gathered from the members' own records, and the series may have further members that aren't given here. A pair of members is compared in the methods that have both. The methods disagree on it if two put it in opposite orders, each by more than any stated margin, and it's otherwise too close to tell if one is within that margin. Signs are counted likewise. A percentage is null where the mean size is within the margin. Agreement between methods doesn't show that they're right.", "quantities": [{"quantity": "the top above the free molecule, in eV", "methods_and_checks": ["Plane-wave PAW DFT. rev-vdW-DF2 made the structures and vibrations, from starts that learned potentials proposed, and r²SCAN+rVV10, optB88-vdW and RPBE are single points on those structures. optB88-vdW is close kin to rev-vdW-DF2, so their agreement shows little. RPBE has no dispersion, so it binds large fragments too weakly, to the slab and to each other. A star marks what is adsorbed. Energies are electronic, with no zero-point energy unless they say so. PET-MAD ran with D3 dispersion. A covered cell keeps its whole layer, and no barrier to getting through that is counted. Against 15 barriers of small molecules on Ru, Rh, Ir and NiAl, derived from measurements (three are those of functionals that match molecular beams, one of them RPBE), the mean absolute error was 0.41 eV (46% of the mean size) in rev-vdW-DF2, 0.50 (55%) in r²SCAN+rVV10, 0.35 (39%) in optB88-vdW and 0.16 (18%) in RPBE. On average rev-vdW-DF2 put the 7 from the gas 0.56 eV (77%) too low, the 5 splittings on the surface 0.29 eV (31%) too low and the 3 recombinations 0.28 eV (22%) too high. In rev-vdW-DF2, 29 differences between them of over 0.2 eV (0.87 on average) were 58% off, and 86% had the right sign. So rev-vdW-DF2 missed our pass mark (0.2 eV and 25%, with differences under 50% off and 85% right in sign). RPBE met it. Trends between faces are barely tested. No measured case had a halogen, a precursor or a large ligand, or was on Mo or a silicide. That check is of clean faces. Among spectators only two values were checked, water's binding among O on Ru and CO's barrier to burning among O on Rh (with 0.44 of a layer, against the measured 0.5), and the mean absolute error was 0.18 eV (20% of the mean size) in rev-vdW-DF2, 0.33 (37%) in r²SCAN+rVV10, 0.18 (21%) in optB88-vdW and 0.27 (30%) in RPBE. These are too few for a pass."], "members": [{"member": "none", "note": "The saddle's mode hardly changes the reacting Ti–I distance, so it's mainly another motion, such as a turn, a slide or an approach to the slab.", "rev-vdW-DF2": -1.47, "r²SCAN+rVV10": -1.37, "optB88-vdW": -1.42, "RPBE": 0.22}, {"member": "N(CH3)2*, 5 in the cell, or 3.7 a nm²", "note": "Its own record lists doubts. ", "rev-vdW-DF2": 0.52, "r²SCAN+rVV10": 0.6, "optB88-vdW": 0.45, "RPBE": 3.47}, {"member": "I*, 8 in the cell, or 5.9 a nm²", "note": "On the lowest proposed path DFT couldn't converge this step's saddle, so the barrier is only an estimate, which may be too high or too low. Its own record lists doubts. ", "rev-vdW-DF2": 1.81, "r²SCAN+rVV10": 2.2, "optB88-vdW": 2.09, "RPBE": 4.86}, {"member": "CH3*, 12 in the cell, or 8.8 a nm²", "note": "Its own record lists doubts. ", "rev-vdW-DF2": 0.78, "r²SCAN+rVV10": 0.51, "optB88-vdW": 0.78, "RPBE": 2.37}, {"member": "Si*, 12 in the cell, or 8.8 a nm²", "note": "Its own record lists doubts.", "rev-vdW-DF2": -0.76, "r²SCAN+rVV10": -0.79, "optB88-vdW": -0.82, "RPBE": 0.71}, {"member": "Cl*, 14 in the cell, or 10.3 a nm²", "note": "Its own record lists doubts. ", "r²SCAN+rVV10": 0.88, "optB88-vdW": 0.58, "RPBE": 2.12}, {"member": "H*, 24 in the cell, or 17.6 a nm²", "note": "Its own record lists doubts. ", "r²SCAN+rVV10": 0.18, "optB88-vdW": 0.08, "RPBE": 1.77}, {"member": "Ti*, 24 in the cell, or 17.6 a nm²", "note": "Its own record lists doubts.", "rev-vdW-DF2": -6.28, "r²SCAN+rVV10": -6.56, "optB88-vdW": -6.28, "RPBE": -4.46}]}]}